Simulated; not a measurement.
{"subject": "Diffusion of one Au adatom on Ru(0001) under 1.5% of biaxial compression", "series": ["Adatoms on Ru(0001) under 1.5% of biaxial compression, in which the adatom changes", "Au adatoms on Ru(0001), under strain, in which the biaxial strain changes"], "substrate": "The cell has Ru₆₄ and one adatom, in 10.62 × 10.62 Å at 60°, and is 21.9 Å high. It was cut from the hcp crystal (a = 2.697 Å in r²SCAN+rVV10, and r²SCAN+rVV10's c/a of 1.577), with close-packed rows along x, and its lowest 32 atoms are held. The clean slab was relaxed in each semilocal method, also from one random shake, which found nothing lower by over 0.02 eV. No other reconstruction was tried, whatever the real face does.", "method": {"r²SCAN+rVV10": "Plane-wave PAW in the DFT code, with a cutoff of 450 eV (the middle of a smooth one), 3 × 3 k-points centred on Γ, Gaussian smearing of 0.15 eV extrapolated to zero, and a dipole correction. Sites and saddles were run without spin, unless a test of each found a lower magnetic state. Each site and saddle is converged to 0.03 eV/Å on DFT's own forces, and each saddle's DFT curvature along its path is negative or nearly zero, unless a doubt says otherwise. Forces had an SCF tolerance of 1e-6 eV an atom, which is looser than the default. Each energy had the default, and the program's search for lower electronic states.", "PBEsol": "Converged in the same way at its own lattice constant (-0.2%), with a cutoff of 420 eV. Its points began at r²SCAN+rVV10's, and it had no search of its own for other sites or paths.", "RPBE": "Converged in the same way at its own lattice constant (+1.4%), with a cutoff of 420 eV. Its points began at r²SCAN+rVV10's, and it had no search of its own for other sites or paths.", "search": "The learned potential PET-MAD-S v1.6.0 and then PET-OMAD-S v1.0.0, corrected to this case's 12 r²SCAN+rVV10 points, proposed the structures. From 6 unlike places it found 2 sites and traced 1 path between sites, and 5 exchanges with one surface atom, of which DFT followed the lowest if it came within about 0.6 eV of the hops. Every energy here is DFT's, but which sites a saddle joins, and the stability of each point in other directions, rest on that corrected potential. An exchange that DFT didn't follow can still end far below the adatom's lowest site.", "left_out": "The energies have no zero-point or thermal part, and no spin–orbit coupling. The cell is neutral, and the surface has no defects but those named."}, "known_errors": ["No measurement on a strained, capped, alloyed or partly covered metal was compared. Against 87 measured barriers on flat faces, mostly of metals, r²SCAN+rVV10's median error is 26% (0.08 eV), more often too high than too low, which misses our mark of 20%. Between cases that share an adatom or a substrate and differ by over 0.1 eV, it has the right order in 169 of 186 pairs, with a mean error of 47% of the mean difference. The measurements have errors too, and those of different laboratories sometimes differ severalfold. On the 67 that all three have, the median errors are 25% in r²SCAN+rVV10, 26% in PBEsol and 19% in RPBE.", "Against 26 measured adsorption energies of metal atoms, nearly all on metals, r²SCAN+rVV10's median error is 26% (0.53 eV; always guessing the measured median gives 15%), and it binds too strongly in 21. That misses our mark of 10%.", "A harder search from other starts, begun on another potential, was made for 24 random cases of this sort. It changed none of 31 barriers by over 0.03 eV, and 2 more had a value in only one of the searches. Rearranged structures are only met by chance, and it met one over 0.1 eV below the usual search's lowest in 1 of those cases. In one its lowest site was 1.6 eV (20%) higher.", "In 15 random cases on flat metals, two more layers with a finer k-mesh and more vacuum changed barriers by a mean of 0.01 eV (2% of their mean size) and at most 0.03 eV, and adsorption energies by a mean of 0.04 eV (1% or less of their mean size) and at most 0.14 eV. In 1 case the larger cell gave no barrier. In one more the two cells' lowest sites were unlike structures, 2.8 eV apart.", "In 11 random cases on flat metals, a wider cell changed barriers by a mean of 0.01 eV (3% of their mean size) and at most 0.07 eV, and adsorption energies by a mean of 0.04 eV (1% of their mean size) and at most 0.11 eV. In one more the two cells' lowest sites were unlike structures, 1.1 eV apart."], "meanings": "An adsorption energy is from the clean slab and the free atom, and is negative where the atom binds. A barrier for hopping is the highest saddle on the lowest route that was found from the adatom's lowest site to a copy of it, less that site's energy. A structure counts as rearranged, and not as a site, if an atom of the slab has left its place, or if the adatom lies over 2 Å below where it would touch the slab from above (by covalent radii).", "doubts": ["Some of these results are doubtful; see the notes after them."], "energies_eV": {"barrier for hopping, in the easiest direction": {"r²SCAN+rVV10": 0.105, "PBEsol": 0.108, "RPBE": 0.084}, "adsorption energy": {"r²SCAN+rVV10": -3.711, "PBEsol": -3.629, "RPBE": -2.712}}, "agreement_between_methods": ["The barrier for hopping spans 0.024 eV among these 3 methods, or 24% of their mean size.", "The adsorption energy spans 0.999 eV among these 3 methods, or 30% of their mean size.", "They agree on the sign of each energy that more than one of them gives."], "rates_per_second": {"about": "At 25, 100, 250 and 400 °C, for crossing one copy of that saddle from the site that its barrier counts from, by transition-state theory with no tunnelling or recrossing. Every method takes r²SCAN+rVV10's prefactors, which treat the adatom alone, on a held slab, as a quantum harmonic oscillator. The prefactors haven't been checked against measurements, and an error of 0.1 eV in a barrier changes a rate 49-fold at 25 °C and 5.6-fold at 400 °C.", "hopping, in the easiest direction": {"prefactor": "1.0e12, 1.0e12, 1.0e12, 1.0e12 (from vibrations of 1.3, 1.4 and 3.7 THz at the site, and 1.8 and 3.7 THz across the saddle)", "note": "The barrier is under 3 kT from 100 °C in RPBE, and from 250 °C in r²SCAN+rVV10 and PBEsol. The motion is then no longer by separate hops, and the rate is only a scale.", "r²SCAN+rVV10": "1.7e10, 3.9e10, 9.9e10, 1.7e11", "PBEsol": "1.5e10, 3.5e10, 9.2e10, 1.6e11", "RPBE": "3.8e10, 7.4e10, 1.6e11, 2.4e11", "fastest_over_slowest": "2.5, 2.1, 1.7, 1.5"}}, "routes_in_r²SCAN+rVV10": {"barrier for hopping, in the easiest direction": "Routes of this height span the whole plane. On the corrected potential one of them has 2 moves, of 1.4 and 1.6 Å, and advances by (1.3, 2.3) Å."}, "sites_and_saddles_in_r²SCAN+rVV10": {"lowest site": {"place": "an hcp hollow (above an atom of the second layer)", "nearest_neighbours_A": "3 Ru at 2.68", "height_over_the_clean_slab's_outermost_atom_A": 2.18, "most_displaced_atom_of_the_slab": "Ru, by 0.02 Å", "adatom's_Bader_charge_e": -0.25, "adatom's_Hirshfeld_moment_muB": 0.0, "change_in_the_work_function_eV": -0.32, "atoms_around_the_adatom_A": "Au 0.00 0.00 0.00; Ru -1.34 -0.78 -2.18; Ru 0.00 1.56 -2.18; Ru 1.35 -0.78 -2.18; Ru -2.66 1.54 -2.18; Ru 0.00 -3.08 -2.18; Ru 2.67 1.54 -2.18"}, "saddle of the hop": {"energy_over_the_lowest_site_eV": 0.105, "place": "a bridge", "nearest_neighbours_A": "2 Ru at 2.61", "height_over_the_clean_slab's_outermost_atom_A": 2.21, "most_displaced_atom_of_the_slab": "Ru, by 0.04 Å", "adatom's_Bader_charge_e": -0.25, "adatom's_Hirshfeld_moment_muB": 0.0, "change_in_the_work_function_eV": -0.31, "adatom's_rough_share_of_the_motion_along_the_path": 0.99, "atoms_around_the_adatom_A": "Au 0.00 0.00 0.00; Ru 0.70 1.17 -2.23; Ru -0.67 -1.19 -2.23; Ru -1.97 1.14 -2.19; Ru 2.00 -1.15 -2.19; Ru -0.65 3.45 -2.21; Ru -3.31 -1.16 -2.21; Ru 3.35 1.14 -2.21; Ru 0.68 -3.47 -2.21"}, "other site 1": {"energy_over_the_lowest_site_eV": 0.011, "place": "an fcc hollow (above no atom of the second layer)", "nearest_neighbours_A": "3 Ru at 2.68", "height_over_the_clean_slab's_outermost_atom_A": 2.19, "most_displaced_atom_of_the_slab": "Ru, by 0.02 Å", "adatom's_Bader_charge_e": -0.26, "adatom's_Hirshfeld_moment_muB": 0.0, "change_in_the_work_function_eV": -0.32, "atoms_around_the_adatom_A": "Au 0.00 0.00 0.00; Ru 1.34 0.77 -2.19; Ru -1.35 0.77 -2.19; Ru 0.00 -1.55 -2.19; Ru 0.00 3.07 -2.19; Ru 2.66 -1.54 -2.19; Ru -2.66 -1.54 -2.19"}}, "clean_surface": {"work_function_eV": {"r²SCAN+rVV10": 5.23, "PBEsol": 5.25, "RPBE": 4.91}, "top_layer's_d_band_centre_from_the_Fermi_level_eV": {"r²SCAN+rVV10": {"Ru": -1.63}}}, "free_atom": {"moment_muB": {"r²SCAN+rVV10": 1.0, "PBEsol": 1.0, "RPBE": 1.0}}, "notes_on_the_results": {"doubts": ["For the saddle of the hop and other site 1, the program warned in r²SCAN+rVV10 that it couldn't rule out a lower magnetic state."]}, "run_times": ["r²SCAN+rVV10 relaxation of a bulk metal in the DFT code (2 atoms): 12 s on 8 vCPUs (AMD EPYC).", "r²SCAN+rVV10 relaxation of a clean slab (64 atoms): 849 s on 16 vCPUs (AMD EPYC).", "search for sites and paths on the learned potential PET-MAD-S v1.6.0 (65 atoms): 143 s on 8 vCPUs (AMD EPYC).", "r²SCAN+rVV10 single points that steer the search in the DFT code, 2 runs (65 atoms): 57 to 275 s each on 16 vCPUs (AMD EPYC 9755, Intel Xeon).", "search for sites and paths on the learned potential PET-OMAD-S v1.0.0, corrected to the DFT points so far, 2 runs (65 atoms): 94 to 163 s each on 8 vCPUs (AMD EPYC, Intel Xeon).", "r²SCAN+rVV10 points that settle a minimum, and its search for lower states, in the DFT code, 2 runs (65 atoms): 1,513 to 1,605 s each on 16 vCPUs (AMD EPYC, Intel Xeon).", "r²SCAN+rVV10 points that settle a saddle, and its search for lower states, in the DFT code (65 atoms): 1,307 s on 16 vCPUs (AMD EPYC).", "r²SCAN+rVV10 single point of a clean slab, with the search for lower states, in the DFT code (64 atoms): 1,135 s on 16 vCPUs (AMD EPYC).", "r²SCAN+rVV10 states of a free atom in the DFT code (1 atoms): 21 s on 8 vCPUs (AMD EPYC).", "r²SCAN+rVV10 single points for the adatom's vibrations in the DFT code, 2 runs (65 atoms): 202 to 293 s each on 16 vCPUs (AMD EPYC, Intel Xeon 6975P-C).", "PBEsol relaxation of a bulk metal in the DFT code (2 atoms): 8 s on 8 vCPUs (AMD EPYC).", "PBEsol relaxation of a clean slab, 2 runs (64 atoms): 26 to 295 s each on 16 vCPUs (AMD EPYC).", "PBEsol single point of a clean slab, with the search for lower states, in the DFT code (64 atoms): 287 s on 16 vCPUs (AMD EPYC).", "PBEsol states of a free atom in the DFT code (1 atoms): 10 s on 8 vCPUs (AMD EPYC).", "PBEsol points that settle a minimum, and its search for lower states, in the DFT code, 2 runs (65 atoms): 396 to 423 s each on 16 vCPUs (AMD EPYC, Intel Xeon).", "PBEsol points that settle a saddle, and its search for lower states, in the DFT code (65 atoms): 294 s on 16 vCPUs (Intel Xeon).", "RPBE relaxation of a bulk metal in the DFT code (2 atoms): 8 s on 8 vCPUs (AMD EPYC).", "RPBE relaxation of a clean slab, 2 runs (64 atoms): 19 to 280 s each on 16 vCPUs (AMD EPYC).", "RPBE single point of a clean slab, with the search for lower states, in the DFT code (64 atoms): 216 s on 16 vCPUs (AMD EPYC).", "RPBE states of a free atom in the DFT code (1 atoms): 9 s on 8 vCPUs (AMD EPYC).", "RPBE points that settle a minimum, and its search for lower states, in the DFT code, 2 runs (65 atoms): 164 to 540 s each on 16 vCPUs (AMD EPYC, Intel Xeon).", "RPBE points that settle a saddle, and its search for lower states, in the DFT code (65 atoms): 389 s on 16 vCPUs (Intel Xeon)."]}